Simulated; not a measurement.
{"formula": "LiPbVCl6", "space_group": "P312", "property": "magnetic ground state among collinear orders", "method": {"name": "r²SCAN+U (U = 1 eV on V)", "program": "dft", "known_error": "On oxides and halides with a U in our tests, it told rightly whether a magnet has a net moment or is an antiferromagnet in 158 of 184, missed measured ordered moments by 0.3 μB on average, and gave an order to 10 of 11 that really have none. Its competing phases and elements may have used any of our builds. Put on one zero, their energies agreed within 0.13 meV per atom in nine of ten, but about one magnetic run in fifty ended in another state."}, "notes": ["The moments are spins alone, and a site's is that within a sphere whose radius is about 0.4 of its atom's shortest bond.", "The values with spin–orbit coupling rest on a further run, with no atom moved and the spins started along c. All the others leave it out.", "In our tests on five chlorides and bromides, the gap in r²SCAN with a U was up to 1.5 eV too narrow."], "caution": "Some of these results are doubtful; see the notes after them.", "structure": {"cell": {"a": 6.449, "c": 6.14}, "sites": [["Li", "1a", 0, 0, 0], ["Pb", "1d", "1/3", "2/3", 0.5], ["V", "1e", "2/3", "1/3", 0], ["Cl", "6l", 0.3501, 0.0394, 0.7773]], "relaxed_in": "r²SCAN+U (U = 1 eV on V)", "starting_structure": "a calculated one from the Alexandria database"}, "values": {"magnetic_order": "antiferromagnetic", "kind_of_order_is_decided_in_this_method": true, "net_moment_μB_per_formula_unit": 0.0, "site_moments_μB": {"V": [1.76, -1.76]}, "with_spin_orbit": {"sizes_of_spin_moments_μB": {"V": 1.76}}, "without_it_on_the_same_k_points": {"sizes_of_spin_moments_μB": {"V": 1.76}}, "list_of_orders": [{"order": "the ground state's order (spins opposed in all of the V–V pairs at 6.14 Å and none at 6.45 Å)", "energy_meV_per_magnetic_atom": -0.6}, {"order": "spins opposed in all of the V–V pairs at 6.14 Å and 2/3 at 6.45 Å", "energy_meV_per_magnetic_atom": -0.3}, {"order": "parallel spins", "energy_meV_per_magnetic_atom": 0}, {"order": "spins opposed in none of the V–V pairs at 6.14 Å and 2/3 at 6.45 Å", "energy_meV_per_magnetic_atom": 0.2}]}, "ground_state": {"method": "r²SCAN+U", "program": "dft", "energy_above_hull_meV_per_atom": 25}, "notes_on_the_results": {"notes": ["By their coarse meshes of k-points, the list's energies can be several meV off.", "The lowest orders that were compared lie within 1 meV per magnetic atom of each other, so in this method the crystal would order only below about 10 K, if at all, unless other pairs of spins couple more strongly.", "Spins are opposed in all of the V–V pairs at 6.14 Å and in none at 6.45 Å. The spins form alternating (001) layers, 6.1 Å apart. With its spins parallel, the net moment is 2.00 μB per formula unit, which counts the spin outside the spheres too.", "This is the lowest state found from five collinear starts. The list's distances and energies, per V, are from rougher runs with fewer k-points, on the structure relaxed from parallel spins. With the full k-points, and relaxed only where that promised a gain, this state lies 0.7 meV per V below parallel spins. Relaxing this order promised next to no gain, so its structure is the one to which the parallel start relaxed. The list leaves out the state without moments, which lies at +1978.", "The electrons with a U may settle in several states, and this is the lowest that a search found in this cell."]}}